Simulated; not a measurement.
{"formula": "Mg2Al4Si5O18", "space_group": "Cccm", "property": "surface energy and band edges", "of": {"face": "(1 1 1)", "termination": "half a plane of O, with O at 0.41 Å beneath it as cut"}, "method": {"name": "r²SCAN on a slab, with HSE06 for the band edges that are marked so", "program": "dft", "known_error": "In our tests on ten faces, ionisation energies were on average 0.4 eV off in HSE06 and 0.8 in r²SCAN, and up to 1.1 and 1.7 too low (MgO), and seven faces' affinities 0.3 and 0.4 eV off on average, and up to 0.9 and 1.2; the surface energy is untested."}, "notes": ["The cut parts groups that share a corner in the crystal, and leaves the bridging O on only one of them. Such a face may bond again in a way that wasn't found, and lie much lower.", "The band edges are the crystal's own, and leave out the face's states in the gap.", "The cut leaves half of one plane on each side, and a face that ends in a whole plane can have very different values.", "The cut breaks 3.2 Al–O (1.76 to 1.77 Å), 3.2 Si–O (1.59 to 1.64 Å) and 1.6 Mg–O (2.11 Å) bonds per nm², for the two new faces together.", "The slab is bare and stoichiometric. A learned potential (PET-OMat) chose its cut and starting positions, from which r²SCAN relaxed it, with its middle held. A reconstruction may have been missed.", "The remaining notes are on the crystal's structure and ground state.", "The gap in r²SCAN is typically 20 to 30% too narrow, by our tests."], "caution": "Some of these results are doubtful; see the notes after them.", "values": {"surface_energy_J_per_m2": 1.71, "ionisation_energy_eV": 8.24, "electron_affinity_eV": 2.62, "ionisation_energy_hse06_eV": 9.1, "electron_affinity_hse06_eV": 2.37, "gap_at_face_eV": 2.56, "filled_surface_states_above_valence_top_eV": 2.02, "empty_surface_states_below_conduction_bottom_eV": 1.04, "tensile_surface_stress_averaged_over_directions_N_per_m": 1.6, "outer_atoms_move_out_from_slab_middle_A": {"O": -0.06}}, "structure": {"cell": {"a": 9.721, "b": 17.09, "c": 9.37}, "sites": [["Mg", "8h", 0, 0.1624, 0.25], ["Al", "8k", 0.25, 0.25, 0.25], ["Al", "8l", 0.1916, 0.0508, 0], ["Si", "4a", 0, 0, 0.25], ["Si", "8l", 0.0781, 0.3071, 0], ["Si", "8l", 0.2381, 0.6355, 0], ["O", "8l", 0.0797, 0.6648, 0], ["O", "8l", 0.1851, 0.3774, 0], ["O", "8l", 0.2499, 0.5435, 0], ["O", "16m", 0.0836, 0.0625, 0.1511], ["O", "16m", 0.1028, 0.2524, 0.1413], ["O", "16m", 0.189, 0.1737, 0.3584]], "relaxed_in": "r²SCAN", "starting_structure": "a calculated one from the Materials Project", "slab": {"atoms": 174, "thickness_A": 18.8, "surface_cell": {"a": 9.83, "b": 13.5, "gamma": 69.1}}}, "ground_state": {"method": "r²SCAN", "program": "dft", "energy_above_hull_meV_per_atom": 0, "magnetic_order": "none"}, "notes_on_the_results": {"notes": ["Relaxing forms new Al–O bonds of 1.75 Å in place of severed ones.", "The face's states suggest that broken Si–O bonds are left dangling, and a face that rebonds can have a far lower energy and other band edges.", "Another cut of this face gives 1.57 J/m².", "Another cut of this face gives 1.68 J/m².", "The remaining notes are on the crystal's structure and ground state.", "Learned potentials relaxed some other structures of this formula and put them higher, and DFT didn't calculate them, so one may still be lower."]}, "run_times": {"this_property": ["The learned potential PET-OMat, first guess at the structure, which DFT may not use (58 atoms): 10 s on 4 vCPUs (Intel Xeon).", "The learned potential PET-OMat, screening and relaxations of candidate slabs, 6 runs: from 3.3 min (at most 128 atoms, 1 face) to 25 min (at most 200 atoms, 7 faces) on 16 vCPUs, summing to 53 min.", "r²SCAN relaxation in a fixed cell (174 atoms, 2 k-points, cell with vacuum, 8 steps): 6 s on one H100 GPU.", "r²SCAN single point (174 atoms, 6 k-points, cell with vacuum): 5 s on one H100 GPU.", "r²SCAN single point (58 atoms, 30 k-points): 41 s on 4 vCPUs (Intel Xeon Platinum 8488C).", "r²SCAN single point, 22 runs: from 9 s (58 atoms, 3×3×3 k-mesh) to 8.1 min (174 atoms, 36 k-points, cell with vacuum) on 16 vCPUs (AMD EPYC), summing to 29 min.", "r²SCAN relaxation in a fixed cell, 8 runs (4 k-points, cell with vacuum): from 41 s (116 atoms, 5 steps) to 97 s (174 atoms, 7 steps) on 16 vCPUs (AMD EPYC), summing to 9.7 min.", "r²SCAN single point with band energies, 5 runs: from 11 s (58 atoms, 3×3×3 k-mesh, bands at 1 k-point) to 3.3 min (174 atoms, 6 k-points, bands at 14 k-points, cell with vacuum) on 16 vCPUs (AMD EPYC), summing to 11 min.", "r²SCAN single point with band energies (58 atoms, 8 k-points, bands at 1 k-point): 18 s on 4 vCPUs (AMD EPYC).", "HSE06 single point with band energies (58 atoms, 8 k-points, bands at 1 k-point): 22 s on 32 vCPUs (AMD EPYC).", "HSE06 single point, 4 runs (116 atoms, cell with vacuum): from 95 s (2 k-points) to 3.1 min (4 k-points) on 16 vCPUs (AMD EPYC), summing to 8.0 min.", "Together these used 30 vCPU-hours and 11 s of an H100.", "These runs were for 7 cuts of its faces together."]}}